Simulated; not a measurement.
{"formula": "CsNaZnBr4", "space_group": "P2_1/m", "property": "electric field gradients and quadrupole couplings", "method": {"name": "r²SCAN+rVV10", "program": "dft", "known_error": "In our tests on 74 crystals, 83 quadrupole couplings of various elements lay typically 10% from the measured ones, and within 25% four times in five, though small ones can be far off."}, "notes": ["The gradients are for atoms at rest. Vzz is the tensor's principal value of largest size. A coupling is the size of eQVzz/h, for the isotope's tabulated quadrupole moment Q (Stone, IAEA, INDC(NDS)-0833, 2021). A site's number counts its element's sites in the structure's order.", "The remaining notes are on the crystal's structure and ground state.", "The gap of a halide in r²SCAN+rVV10 is typically 25 to 35% too narrow, by our tests."], "values": {"sites": {"Cs": {"Vzz_1e21_V_per_m2": -4.12, "asymmetry": 0.75, "isotope": "133Cs", "quadrupole_coupling_size_MHz": 0.342, "highest_NQR_line_MHz": 0.069}, "Na": {"Vzz_1e21_V_per_m2": -0.63, "asymmetry": 0.22, "isotope": "23Na", "quadrupole_coupling_size_MHz": 1.59, "highest_NQR_line_MHz": 0.802}, "Zn": {"Vzz_1e21_V_per_m2": -1.07, "asymmetry": 0.69, "isotope": "67Zn", "quadrupole_coupling_size_MHz": 3.15, "highest_NQR_line_MHz": 0.876}, "Br1": {"Vzz_1e21_V_per_m2": 21.2, "asymmetry": 0.07, "Vzz_axis": "towards a neighbouring Zn", "isotope": "79Br", "quadrupole_coupling_size_MHz": 158, "highest_NQR_line_MHz": 79.0}, "Br2": {"Vzz_1e21_V_per_m2": 23.4, "asymmetry": 0.22, "Vzz_axis": "towards a neighbouring Zn", "isotope": "79Br", "quadrupole_coupling_size_MHz": 175, "highest_NQR_line_MHz": 88.0}, "Br3": {"Vzz_1e21_V_per_m2": 18.5, "asymmetry": 0.12, "Vzz_axis": "towards a neighbouring Zn", "isotope": "79Br", "quadrupole_coupling_size_MHz": 138, "highest_NQR_line_MHz": 69.1}}}, "structure": {"cell": {"a": 6.749, "b": 7.41, "c": 9.635, "beta": 109.84}, "sites": [["Cs", "2e", 0.249, 0.25, 0.4362], ["Na", "2e", 0.2875, 0.25, 0.9531], ["Zn", "2e", 0.7039, 0.25, 0.822], ["Br", "2e", 0.8745, 0.25, 0.6396], ["Br", "2e", 0.9473, 0.25, 0.0663], ["Br", "4f", 0.4677, -0.0048, 0.7839]], "relaxed_in": "r²SCAN+rVV10", "starting_structure": "a calculated one from the Alexandria database"}, "ground_state": {"method": "r²SCAN+rVV10", "program": "dft", "energy_above_hull_meV_per_atom": 15, "magnetic_order": "none"}, "notes_on_the_results": {"notes": ["By Löwdin's projections, Br1's p orbital along the axis of Vzz holds 1.76 electrons, and the two across it 1.89 each on average; Br2's p orbital along the axis of Vzz holds 1.75 electrons, and the two across it 1.94 each on average; Br3's p orbital along the axis of Vzz holds 1.79 electrons, and the two across it 1.90 each on average. These counts move charge from anions to cations, so they compare only between sites with like neighbours, and to about 0.03 electron. In our tests an imbalance of under 0.2 electron followed the gradient poorly."]}, "run_times": {"this_property": ["r²SCAN+rVV10 single point with electric field gradients (14 atoms, 90 k-points): 6 s on 16 vCPUs (AMD EPYC).", "r²SCAN+rVV10 single point (14 atoms, 90 k-points): 27 s on 16 vCPUs (Intel Xeon).", "Together these used 8.8 vCPU-minutes."]}}